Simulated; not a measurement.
{"formula": "FeCu2Zn", "space_group": "P4mm", "property": "electric field gradients and quadrupole couplings", "method": {"name": "r²SCAN", "program": "dft", "known_error": "In our tests on 74 crystals, none a known magnet or with a U, 83 quadrupole couplings lay typically 10% from the measured ones, but small ones can be far off, and in four salts with nearly degenerate d orbitals Fe's Mössbauer splittings were mostly 1.6 to 3 times too large."}, "notes": ["The gradients are for atoms at rest. Vzz is the tensor's principal value of largest size. A coupling is the size of eQVzz/h, for the isotope's tabulated quadrupole moment Q (Stone, IAEA, INDC(NDS)-0833, 2021). A site's number counts its element's sites in the structure's order.", "The gradients are those of the magnetic state, whose order, uneven filling of the orbitals or slight distortion can give a site a gradient or an asymmetry that the structure's symmetry forbids. Where it makes a site's atoms differ, the largest is given. An NQR line leaves out the hyperfine field of that order, which would split it.", "The remaining notes are on the crystal's structure and ground state.", "r²SCAN puts the magnetic metals Cr, Fe and Co too low in energy beside many of their compounds, so one that has been made can seem unstable, most of all where that element is among its competing phases.", "r²SCAN can give a metal moments that are too large, or that the real one lacks, and can choose the wrong order."], "caution": "Some of these results are doubtful; see the notes after them.", "values": {"sites": {"Fe": {"Vzz_1e21_V_per_m2": 5.67, "asymmetry": 0.0}, "Cu1": {"Vzz_1e21_V_per_m2": 1.18, "asymmetry": 0.0, "Vzz_axis": "along c", "isotope": "63Cu", "quadrupole_coupling_size_MHz": 6.27, "highest_NQR_line_MHz": 3.14}, "Cu2": {"Vzz_1e21_V_per_m2": -0.99, "asymmetry": 0.0, "Vzz_axis": "along c", "isotope": "63Cu", "quadrupole_coupling_size_MHz": 5.28, "highest_NQR_line_MHz": 2.64}, "Zn": {"Vzz_1e21_V_per_m2": -1.89, "asymmetry": 0.0, "isotope": "67Zn", "quadrupole_coupling_size_MHz": 5.57, "highest_NQR_line_MHz": 1.67}}}, "structure": {"cell": {"a": 2.565, "c": 7.326}, "sites": [["Fe", "1a", 0, 0, 0], ["Cu", "1a", 0, 0, 0.4893], ["Cu", "1b", 0.5, 0.5, 0.2481], ["Zn", "1b", 0.5, 0.5, 0.7411]], "relaxed_in": "r²SCAN", "starting_structure": "a calculated one from the Alexandria database"}, "ground_state": {"method": "r²SCAN", "program": "dft", "energy_above_hull_meV_per_atom": 80, "magnetic_order": "ferromagnetic"}, "notes_on_the_results": {"notes": ["By Löwdin's projections, Cu1's d orbitals hold 9.81 electrons, and dxy + dx²−y² − (dxz + dyz)/2 − dz² is 0.00, with z along the axis of Vzz; Cu2's d orbitals hold 9.77 electrons, and dxy + dx²−y² − (dxz + dyz)/2 − dz² is +0.01, with z along the axis of Vzz. These counts move charge from anions to cations, so they compare only between sites with like neighbours, and to about 0.03 electron. A positive imbalance makes Vzz more positive, but uneven p orbitals, which aren't counted, often outweigh it.", "At Fe and Zn, a coarser mesh of k-points may change the gradient by up to a quarter, or by 0.04 × 10²¹ V/m² where it is small."]}, "run_times": {"this_property": ["r²SCAN single point with electric field gradients, 2 runs (4 atoms, spin-polarised): 71 s (8,064 k-points) and 2.3 min (20,480 k-points) on 16 vCPUs (Intel Xeon).", "r²SCAN single point (4 atoms, 4,332 k-points, spin-polarised): 3.4 min on 4 vCPUs (Intel Xeon).", "Together these used 69 vCPU-minutes."]}}